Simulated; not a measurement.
{"formula": "Te", "space_group": "P3_121", "property": "a dopant's or impurity's charge states, levels and formation energy", "of": {"defect": "interstitial O"}, "series": ["Guests between the atoms in Te (P3_121)", "O between the atoms in different crystals"], "results": {"r²SCAN+rVV10": {"method": {"name": "r²SCAN+rVV10 supercell at one k-point, searched from several starting structures in PBEsol, corrected for its size, and set against HSE06's band edges, with the energies of the states that are stable or nearly so from a larger supercell of 117 atoms at four k-points", "program": "VASP 6.6.1 for the supercells and the alignment of the band edges, and our DFT code for the host's permittivities, gap in HSE06 and competing phases, with our own scripts for the search, the relaxations and the size correction", "known_error": "As it's run here, against 10 measured levels of interstitials (all in Si or Ge), this method was 0.08 eV off on average, or 7% of the gap (18% at worst), where guessing mid-gap is 27% off. Any that it didn't find in the gap (2) count as at its edge. That passed our mark. For impurities of all sorts it missed our pass mark in Ge, since it lacked over a fifth of the levels and it often mistook the change from one guest to another: 29 levels were 24% of the gap off on average, and mostly too high. The tests of the method as it's run here weren't blind: the calculation, and our rules for which values count, were refined after results on those cases had been seen, though nothing was fitted to them. Formation energies were checked only for 8 interstitial 3d metals in Si, and were 0.43 eV (16%) from measured ones on average, and mostly too low.", "formation_energies": "They are VASP's, all raised by 0.12 eV, which is our DFT code's difference from it on single points at a charge of 0, each with its own elements. That is because VASP's PAW files here are lighter."}, "values": {"host_band_gap_in_HSE06_eV": 0.61, "stable_charges": [0], "further_charges_may_be_stable": true, "transition_levels": [], "formation_energy_with_fermi_level_at_valence_band_top_eV": {"0": 1.23, "-1": 2.27}, "formation_energy_with_fermi_level_in_mid_gap_eV": 1.23, "growth_for_these_energies": {"favours_the_defect": "most", "chemical_potentials_from_elements_at_0_K_eV": {"O": -1.68}, "in_equilibrium_with": ["solid TeO₂ from the Materials Project"]}}, "bader_charges": {"method": "Bader's partition of r²SCAN+rVV10's density in our DFT code, on VASP's structures and spins, in units of e. They are usually much smaller than formal charges.", "by_the_cell's_charge": {"0": {"guest": -1.17, "nearest_neighbours": [{"element": "Te", "count": 2, "mean_charge": 0.61, "in_the_perfect_crystal": 0.01}]}}}, "second_code": {"method": "Our DFT code repeated the stable states in r²SCAN+rVV10 as single points on VASP's structures and spins, with its own PAW files and its own energies of the elements. It then searched each for a lower electronic state, with the spin free and the atoms held. The structures, the band edges, any change in a larger supercell and any hydrogen-like estimate are taken from the first calculation, so those aren't checked.", "formation_energy_from_the_elements_in_mid_gap": {"VASP_eV": -0.57, "dft_eV": -0.46, "difference_as_percent": 20.9}, "search_by_charge": {"0": "It found no state more than 0.05 eV lower."}}}, "HSE06": {"method": {"name": "HSE06 supercell at one k-point, with the atoms relaxed from where r²SCAN+rVV10 left them after a search in PBEsol, and corrected for its size, with r²SCAN+rVV10's changes of energy in a larger supercell of 117 atoms at four k-points", "program": "Our DFT code, after the semilocal runs in VASP 6.6.1, with our own scripts for the search, the relaxations and the size correction", "known_error": "As it's run here, against 9 measured levels of interstitials (all in Si or Ge), this method was 0.13 eV off on average, or 12% of the gap (28% at worst), where guessing mid-gap is 26% off. Any that it didn't find in the gap (2) count as at its edge. That missed our pass mark, since it lacked over a fifth of the levels. It gave no value for 1 more. For impurities of all sorts it missed our pass mark in Ge, since it lacked over a fifth of the levels and it often mistook the change from one guest to another: 30 levels were 24% of the gap off on average, and mostly too high. The tests of the method as it's run here weren't blind: the calculation, and our rules for which values count, were refined after results on those cases had been seen, though nothing was fitted to them."}, "values": {"host_band_gap_eV": 0.61, "stable_charges": [0], "further_charges_may_be_stable": true, "transition_levels": []}}, "DD-RSH-CAM": {"method": {"name": "DD-RSH-CAM supercell at one k-point, with the atoms relaxed from where r²SCAN+rVV10 left them after a search in PBEsol, and corrected for its size, with r²SCAN+rVV10's changes of energy in a larger supercell of 117 atoms at four k-points", "program": "Our DFT code, after the semilocal runs in VASP 6.6.1, with our own scripts for the search, the relaxations and the size correction", "known_error": "As it's run here, against 9 measured levels of interstitials (all in Si or Ge), this method was 0.23 eV off on average, or 20% of the gap (54% at worst), and mostly too high, where guessing mid-gap is 26% off. Any that it didn't find in the gap (2) count as at its edge. That missed our pass mark, since it lacked over a fifth of the levels. It gave no value for 1 more. For impurities of all sorts it missed our pass mark in Ge, since it lacked over a fifth of the levels and it often mistook the change from one guest to another: 30 levels were 23% of the gap off on average, and mostly too high. The tests of the method as it's run here weren't blind: the calculation, and our rules for which values count, were refined after results on those cases had been seen, though nothing was fitted to them."}, "values": {"host_band_gap_eV": 0.41, "stable_charges": [0], "further_charges_may_be_stable": true, "transition_levels": []}}}, "formation_energy_from_the_elements_in_mid_gap": {"about": "The guest comes from its element at 0 K, and any atom that it replaces returns to its own, so no compound limits their chemical potentials. The Fermi level is in the middle of HSE06's gap, and each method has its own lowest charge there. The elements have r²SCAN's structures and magnetic orders in each method, but for weak moments and moves worth under 0.05 eV, and any change that r²SCAN found in a larger supercell is added in each. Unless it's noted otherwise, the r²SCAN and rev-vdW-DF2 values are VASP's, shifted by our DFT code's difference from it on single points in r²SCAN. The HSE06 value comes from the same code and supercells as its levels, with no dispersion forces. The rev-vdW-DF2 value comes from single points in VASP on r²SCAN's structures and spins, at each charge within 0.5 eV of the lowest in r²SCAN. HSE06's and rev-vdW-DF2's formation energies haven't been checked against measurements.", "r²SCAN+rVV10": {"program": "VASP, shifted towards our DFT code", "charge": 0, "energy_eV": -0.46}, "HSE06": {"program": "our DFT code", "charge": 0, "energy_eV": -0.15, "by_charge_with_fermi_level_at_valence_band_top_eV": {"0": -0.15}}, "rev-vdW-DF2": {"program": "VASP, shifted towards our DFT code", "charge": 0, "energy_eV": -0.56}, "agreement": {"on_the_sign": "they agree", "spread_eV": 0.41, "spread_as_percent_of_the_mean_size": 105}}, "explaining_quantities": {"about": "These are for the first supercell, and the charges that came out stable, except those whose energy is only an estimate. Each functional relaxes from the last one's structure, and stops once it's predicted to gain under 8 meV more (16 in r²SCAN, after its first step), so distances may be a few hundredths of an Å off its own minimum, or still the last one's. One k-point can split bonds that should be equal, by as much as 6% for a soft centre in a narrow gap, and so a splitting of that size doesn't show a real distortion. A guest's move off its site may be false too. Orbitals are Kohn–Sham ones at the supercell's one k-point, which misses the band edges, and count from that functional's own valence-band top with no correction for the cell's charge, so they aren't transition levels. The nearest atoms needn't all be bonded.", "host_band_edges_on_r²SCAN+rVV10's_structure_with_the_mean_potentials_aligned": {"r²SCAN+rVV10": {"valence_band_top_eV": 0.0, "conduction_band_bottom_eV": 0.29}, "HSE06": {"valence_band_top_eV": -0.22, "conduction_band_bottom_eV": 0.39}}, "host_static_permittivity_in_r²SCAN_principal_values": [36.9, 36.9, 52.2], "r²SCAN+rVV10": {"moments_and_shares": "within VASP's atomic spheres", "by_charge": {"0": {"nearest_atoms_Å": {"Te": [1.98, 2.0, 3.41, 3.46]}, "largest_move_of_a_host_atom_Å": 0.52, "the_cell's_moment_μB": 0, "highest_filled_orbital": {"eV": -0.35, "percent_on_the_guest": 0}, "lowest_empty_orbital": {"eV": 0.61, "percent_on_the_guest": 0}}}}, "HSE06": {"moments_and_shares": "Hirshfeld's and Voronoi's, in our DFT code", "by_charge": {"0": {"nearest_atoms_Å": {"Te": [1.96, 1.98, 3.44, 3.52]}, "largest_move_of_a_host_atom_Å": 0.53, "the_cell's_moment_μB": 0, "highest_filled_orbital": {"eV": -0.36, "percent_on_the_guest": 0}, "lowest_empty_orbital": {"eV": 1.09, "percent_on_the_guest": 0}}}}, "DD-RSH-CAM": {"moments_and_shares": "Hirshfeld's and Voronoi's, in our DFT code", "by_charge": {"0": {"nearest_atoms_Å": {"Te": [1.95, 1.97, 3.43, 3.51]}, "largest_move_of_a_host_atom_Å": 0.51, "the_cell's_moment_μB": 0, "highest_filled_orbital": {"eV": -0.36, "percent_on_the_guest": 0}, "lowest_empty_orbital": {"eV": 0.8, "percent_on_the_guest": 0}}}}}, "structure": {"host": {"relaxed_in": "r²SCAN+rVV10", "relaxed_by": "our DFT code", "cell": {"a": 4.472, "c": 5.946}, "sites": [["Te", "3a", 0.2642, 0, "1/3"]], "starting_structure": "a measured one from the Crystallography Open Database"}, "defect_in_r²SCAN+rVV10": {"supercell_vectors_Å": [[-13.417, 0.0, 0.0], [-6.708, -11.619, 0.0], [-6.708, 3.873, 11.891]], "the_16_nearest_atoms_from_the_guest_by_charge_Å": {"0": [["Te", 0.94, -1.3, -1.15], ["Te", -1.5, 0.2, 1.31], ["Te", -1.76, 2.78, -0.88], ["Te", 1.04, 1.62, -2.88], ["Te", 3.37, -0.16, 1.03], ["Te", 1.02, 1.67, 3.05], ["Te", -1.1, -2.23, -2.84], ["Te", -1.23, -2.06, 3.01], ["Te", 2.82, 2.71, -0.89], ["Te", 1.04, 3.76, 1.03], ["Te", -3.91, -1.11, -0.86], ["Te", 1.07, -3.93, 0.98], ["Te", -3.5, 1.67, -2.88], ["Te", -1.18, -0.17, -4.86], ["Te", 3.29, -2.25, 3.04], ["Te", 3.36, -2.33, -2.96]]}}}, "notes": {"on all the methods": ["Charges from 0 to −2 were calculated, in a supercell of 54 atoms whose images lie 13.4 Å apart. There, at one mean-value k-point, away from Γ, VASP relaxed 49 defect structures with PBEsol, and then, with r²SCAN+rVV10, the best at each charge that the defect held. A relaxation stops, often at its first step in the second functional, once it is predicted to gain under 4 meV more in the first or 8 meV in the second (16 after its first step), and that gain is counted. One that runs out of steps may have up to 50 meV left. The size correction (after Kumagai and Oba) uses a static permittivity of 37 to 52 by axis. Across a direct gap of only 0.37 eV that permittivity may be too large, and so the correction too small. It may also be unconverged. Of the structures in PBEsol, 36 began from random places, at charges of 0, −1 and −2, and twelve of these came to no usable end. Where PBEsol left other forms near the best there, the lowest few were relaxed in r²SCAN+rVV10 too. Last, six in PBEsol began from the best structure of a nearby charge. That stage found no clearly lower state that is counted. Since the first supercell's size can decide between close structures, one more of them, at a charge of 0, was relaxed in r²SCAN+rVV10 in a larger one too. No clearly lower state came of that.", "No run was made at a positive charge, since the search stops where PBEsol shows no level of the defect's own for more holes, so such a state isn't ruled out.", "Only its likeliest places and some random ones were calculated, so a lower one may have been missed.", "A guest that takes a host atom's site, and leaves that atom between the others, can count as this defect too, but the search often misses such forms. The values aren't compared with those of the two as separate defects, which may cost less.", "Only the nearest neighbours are listed, so longer bonds may be left out.", "Every value leaves out spin–orbit coupling, which in r²SCAN+rVV10 narrows the host's gap by 0.18 eV (56%).", "The host was relaxed with its symmetry kept. On a coarser k-mesh that both codes took, VASP's gap with the supercell's PAW files differs from our DFT code's in HSE06 by −0.056 eV (−9.1%), and in DD-RSH-CAM by −0.037 eV (−9.0%). The conduction-band bottom is set by our DFT code's gap, so depths below it from VASP's cells would change by as much against VASP's own.", "DD-RSH-CAM's share of exact exchange comes from the electronic permittivity in r²SCAN, and wasn't made self-consistent. Fitted to the screening in the random-phase approximation on r²SCAN's bands, its inverse range is 1.17 Å⁻¹.", "Spin–orbit coupling closes the host's gap in r²SCAN, or nearly does, and may invert its bands, so that gap's change may understate how far the edges move.", "The search can still miss a lower structure. In 91 settled defects of a random sample, twelve further random starting structures at each charge that they held lowered the least energy at some Fermi level by over 0.1 eV in 11, in r²SCAN's first supercell. The median of those falls was 0.4 eV (17% of the gap), and the largest 1.9 eV. Counting unstable charges too, 27 of 424 states fell by over 0.1 eV. This record's values include no such further random structures.", "To scale any error here, 0.1 eV is 16% of this crystal's gap in HSE06. The tests and other runs of ours that the methods' notes cite mostly used earlier builds of the programs."], "on r²SCAN+rVV10": ["Aligned by the mean electrostatic potential, HSE06's valence-band top lies 0.22 eV below r²SCAN+rVV10's, and its conduction-band bottom 0.10 eV above r²SCAN+rVV10's, whose gap is 0.29 eV with the supercell's settings. Unless it is said below, a deep level stays put while those edges move, so its depth changes by that edge's shift.", "With r²SCAN+rVV10, VASP also relaxed the states that are stable or nearly so in a larger supercell, of 117 atoms whose images lie 17.2 Å apart, and corrected them likewise. That changed their energies by +0.03 eV at 0. In that cell they and the perfect crystal were last relaxed with four k-points in place of one, which by itself changed their energies by up to 0.03 eV. The results include those changes, while the structures are the first cell's. Any other charge takes the change of the nearest one that was repeated. Counting from the valence-band top, the first cell alone gave no level in the gap.", "Where one more hole or electron leaves the structure and the other spins much as they were, the number of such carriers that are taken to move with their band edge grows by at most one, and beyond the stable charges it doesn't fall. ", "The defect is neutral at every Fermi level, with no level in the gap. No negative state was found to be stable in the gap (though the crossing (0/−1) lies only 0.43 eV inside the conduction band).", "At a charge of 0, it has 2 Te at 1.98 to 2.00 Å.", "At a charge of −2 it or the atoms near it can rearrange, but the best such structure that was found misses being stable by 0.45 eV where it comes nearest: it has 3 Te at 2.05 to 2.35 Å.", "From its element at 0 K, whatever else that would form, it costs 1.68 eV less.", "O₂ is taken as no richer than at 1000 K and 1 bar, and all else is at 0 K.", "At a charge of −1, where it isn't stable, the last carriers may be the band's own, which only so small a cell holds near the defect.", "The chemical potentials rest on energies at 0 K in r²SCAN+rVV10, by our DFT code, of the elements, the host and any competing phases, each relaxed within its symmetry and searched for lower magnetic states in small cells. Those phases were picked from lists of known and predicted crystals by earlier calculations and learned potentials' estimates, so one may have been missed. Unmeasured cells that seem to be only the host with a little of the guest weren't counted."], "on HSE06": ["Our DFT code then relaxed the perfect cell and three of the defect's structures in HSE06, on the same lattice but without dispersion forces. The perfect cell's atoms moved by up to 0.04 Å, which gained 0.23 eV, and the defect's structures were given the same moves beforehand. The valence-band top and the gap of 0.61 eV are HSE06's by our DFT code for the crystal's own cell, whose atoms were relaxed likewise, but on a k-mesh and with its symmetry kept. That hardly changed the gap.", "At each structure's end our DFT code searched for a lower electronic state, with the net spin free. The atoms were held in that search, so it can miss a state that is lower only once they have moved. For the states that count it found none more than 0.03 eV lower.", "With r²SCAN+rVV10, VASP also relaxed the states that are stable or nearly so in a larger supercell, of 117 atoms whose images lie 17.2 Å apart, and corrected them likewise. That changed their energies by +0.03 eV at 0. In that cell they and the perfect crystal were last relaxed with four k-points in place of one, which by itself changed their energies by up to 0.03 eV. HSE06 wasn't run in that cell, and its energies at those charges are given the same changes. Any other charge takes the change of the nearest one that was repeated.", "The defect is neutral at every Fermi level, with no level found in the gap. No positive state was found to be stable in the gap. No negative state was found to be stable in the gap.", "Counting from the valence-band top, the study from r²SCAN+rVV10's energies, in the same gap, has no level in the gap.", "At a charge of 0, it has 2 Te at 1.97 Å.", "At a charge of −2 it can rearrange, but the best such structure that was found misses being stable by 0.56 eV where it comes nearest: it has 3 Te at 2.01 to 2.34 Å.", "The defect's own relaxation in HSE06 gained 0.02 eV at 0, 0.07 eV at −1 and 0.06 eV at −2."], "on DD-RSH-CAM": ["Our DFT code then relaxed the perfect cell and three of the defect's structures in DD-RSH-CAM, on the same lattice but without dispersion forces. The perfect cell's atoms moved by up to 0.01 Å, which gained 0.03 eV, and the defect's structures were given the same moves beforehand. The valence-band top and the gap of 0.41 eV are DD-RSH-CAM's by our DFT code for the crystal's own cell, whose atoms were relaxed likewise, but on a k-mesh and with its symmetry kept. That hardly changed the gap. DD-RSH-CAM's share of exact exchange falls from 100% at short range to 3% at long range, which is the inverse of the crystal's electronic permittivity, and is half way between at 0.4 Å.", "At each structure's end our DFT code searched for a lower electronic state, with the net spin free. The atoms were held in that search, so it can miss a state that is lower only once they have moved. For the states that count it found none more than 0.03 eV lower.", "With r²SCAN+rVV10, VASP also relaxed the states that are stable or nearly so in a larger supercell, of 117 atoms whose images lie 17.2 Å apart, and corrected them likewise. That changed their energies by +0.03 eV at 0. In that cell they and the perfect crystal were last relaxed with four k-points in place of one, which by itself changed their energies by up to 0.03 eV. DD-RSH-CAM wasn't run in that cell, and its energies at those charges are given the same changes. Any other charge takes the change of the nearest one that was repeated.", "The defect is neutral at every Fermi level, with no level found in the gap. No positive state was found to be stable in the gap. No negative state was found to be stable in the gap.", "Counting from the valence-band top, the study from r²SCAN+rVV10's energies, in HSE06's gap of 0.6 eV, has no level in the gap.", "At a charge of 0, it has 2 Te at 1.96 Å.", "At a charge of −2 it can rearrange, but the best such structure that was found misses being stable by 0.68 eV where it comes nearest: it has 3 Te at 1.99 to 2.33 Å.", "The defect's own relaxation in DD-RSH-CAM gained 0.04 eV at 0, 0.05 eV at −1 and 0.05 eV at −2."]}, "run_times": ["HSE06 single point, with a search for lower states, in our DFT code (54 atoms): 1,209 s on 8 vCPUs (Intel Xeon).", "HSE06 relaxation, with a search for lower states, in our DFT code, 4 runs (54 to 55 atoms): 497 to 5,250 s each on 8 vCPUs (AMD EPYC, Intel Xeon).", "HSE06 band edges of the host in our DFT code, 2 runs (3 atoms): 18 to 67 s each on 16 vCPUs (AMD EPYC, Intel Xeon).", "HSE06 relaxation of the host's own cell in our DFT code (3 atoms): 12 s on 8 vCPUs (AMD EPYC).", "DD-RSH-CAM single point, with a search for lower states, in our DFT code (54 atoms): 1,422 s on 8 vCPUs (Intel Xeon).", "DD-RSH-CAM relaxation, with a search for lower states, in our DFT code, 4 runs (54 to 55 atoms): 802 to 3,149 s each on 8 vCPUs (AMD EPYC, Intel Xeon).", "DD-RSH-CAM band edges of the host in our DFT code, 2 runs (3 atoms): 42 to 87 s each on 16 vCPUs (AMD EPYC, Intel Xeon).", "DD-RSH-CAM relaxation of the host's own cell in our DFT code (3 atoms): 31 s on 8 vCPUs (Intel Xeon).", "HSE06 single point of a reference in our DFT code (2 atoms): 10 s on 8 vCPUs (AMD EPYC).", "r²SCAN+rVV10 single point, with a search for lower states, in our DFT code, 2 runs (54 to 55 atoms): 99 to 275 s each on 8 vCPUs (AMD EPYC, Intel Xeon).", "r²SCAN+rVV10 single point of a reference in our DFT code (2 atoms): 19 s on 8 vCPUs (AMD EPYC)."]}